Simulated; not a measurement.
{"formula": "Tl2TaSCl5", "space_group": "I4mm", "property": "refractive index and optical absorption", "method": {"name": "r²SCAN+rVV10 by independent particles, moved to HSE06's gap, without excitons, local fields, phonons or spin–orbit coupling", "program": "dft", "known_error": "In our tests on 54 crystals with direct gaps over 1.2 eV, it missed the refractive index measured below the gap by 3% on average, while Abbe numbers were about a quarter too high, and absorption near the edge was often only half the measured."}, "notes": ["If p, d or f levels of Tl form a band edge, spin–orbit coupling mixes them, which can brighten a weak or forbidden transition, though not one that parity forbids.", "The onsets share the error of HSE06's gap. We have no test on such crystals, and in our tests on other compounds of early transition metals HSE06 was usually wider than the measured gap, mostly an edge of absorption, by 0.4 to 1.0 eV.", "In our tests on five halides of Tl or Pb, HSE06's gap with the coupling was 0.4 to 1.0 eV narrower than the measured one.", "The remaining notes are on the crystal's structure and ground state.", "The gap of a halide in r²SCAN+rVV10 is typically 25 to 35% too narrow, by our tests."], "structure": {"cell": {"a": 6.771, "c": 10.273}, "sites": [["Tl", "4b", 0, 0.5, 0], ["Ta", "2a", 0, 0, 0.2324], ["S", "2a", 0, 0, 0.0171], ["Cl", "2a", 0, 0, 0.4867], ["Cl", "8c", 0.2474, 0.2474, 0.2584]], "relaxed_in": "r²SCAN+rVV10", "starting_structure": "a calculated one from the Alexandria database"}, "values": {"refractive_index_at_long_wavelengths": 2.18, "electronic_permittivity": 4.77, "refractive_index_at_589_nm": 2.29, "refractive_index_at_589_nm_by_polarisation": {"across c": 2.24, "along c": 2.38}, "birefringence_at_long_wavelengths": 0.097, "birefringence_at_589_nm": 0.134, "abbe_number": 15, "onset_of_direct_absorption_at_1_per_μm_eV": 3.63, "onset_above_band_gap_eV": 0.72, "onset_of_direct_absorption_at_10_per_μm_eV": 3.82, "direct_absorption_at_589_nm_per_μm": 0, "efficiency_of_an_ideal_solar_cell_0.5_μm_thick_by_direct_absorption_percent": 0.7}, "ground_state": {"method": "r²SCAN+rVV10", "program": "dft", "energy_above_hull_meV_per_atom": 0, "magnetic_order": "none"}, "notes_on_the_results": {"notes": ["Every transition is moved up by 0.78 eV, which makes the least direct gap 3.30 eV, as in HSE06. The band gap in HSE06 is 2.92 eV, and without phonons nothing is absorbed between the two.", "The transition across r²SCAN+rVV10's least direct gap, at Γ, is weak: its Kane energy 2|p|²/m is 0.01 eV, as a mean over polarisations (0.02 across c and 0.00 along c). That is summed over the 2 transitions within about 0.03 eV of the lowest. The first transition at that point whose mean Kane energy is 1 eV or more lies 0.35 eV higher.", "Direct absorption that is under 1 per μm, but can still matter in a thick piece, begins at the least direct gap of 3.30 eV.", "The polarisations' onsets lie close together: their spread, from where one reaches 1 per μm to where all do, is 0.04 eV.", "Up to 10 eV, the mean ε₂, smoothed by 0.1 eV, has peaks of 5.0 at 4.2 eV, 6.7 at 4.7 eV and 6.7 at 7.7 eV.", "Sunlight (AM1.5G) offers 2.3 mA/cm² above the band gap of 2.92 eV, of which a film 500 nm thick on a mirror, with no reflection at its front, absorbs 0.3 by direct transitions. With only the radiative loss of a perfect absorber with that gap, a film's efficiency would be 0.7%. With so indirect a gap a real film also absorbs with a phonon's help, as silicon does, and could be far more efficient."]}, "run_times": {"this_property": ["HSE06 single point with band energies (9 atoms, 75 k-points, bands at 4 k-points): 17 s on 16 vCPUs (AMD EPYC).", "r²SCAN+rVV10 single point with independent-particle optics (9 atoms, 75 k-points, 88 bands, k·p interpolation between the k-points): 43 s on 4 vCPUs (Intel Xeon).", "r²SCAN+rVV10 single point with independent-particle optics (9 atoms, 75 k-points, 1 k-point for the optics, 24 empty bands): 31 s on 4 vCPUs (Intel Xeon).", "Together these used 9.5 vCPU-minutes."]}}